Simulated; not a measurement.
{"formula": "Al4Sb3As", "space_group": "P-43m", "property": "a dopant's or impurity's charge states, levels and formation energy", "of": {"defect": "interstitial Ni"}, "series": ["Guests between the atoms in Al4Sb3As (P-43m)", "Ni between the atoms in different crystals"], "results": {"r²SCAN+rVV10": {"method": {"name": "r²SCAN+rVV10 supercell at one k-point, searched from several starting structures in PBEsol, corrected for its size, and set against HSE06's band edges, with the energies of the states that are stable or nearly so from a larger supercell of 96 atoms at four k-points", "program": "VASP 6.6.1 for the supercells and the alignment of the band edges, and our DFT code for the host's permittivities, gap in HSE06 and competing phases, with our own scripts for the search, the relaxations and the size correction", "known_error": "As it's run here, against 10 measured levels of interstitials (all in Si or Ge), this method was 0.08 eV off on average, or 7% of the gap (18% at worst), where guessing mid-gap is 27% off. Any that it didn't find in the gap (2) count as at its edge. That passed our mark. The tests of the method as it's run here weren't blind: the calculation, and our rules for which values count, were refined after results on those cases had been seen, though nothing was fitted to them. Formation energies were checked only for 8 interstitial 3d metals in Si, and were 0.43 eV (16%) from measured ones on average, and mostly too low.", "formation_energies": "They are VASP's, all raised by 0.04 eV, which is our DFT code's difference from it on single points at a charge of 0, each with its own elements. That is because VASP's PAW files here are lighter."}, "values": {"host_band_gap_in_HSE06_eV": 1.42, "stable_charges": [2, 1, 0], "transition_levels": [{"charges": "+2/+1", "above_valence_band_eV": 0.1, "below_conduction_band_eV": 1.32}, {"charges": "+1/0", "above_valence_band_eV": 0.29, "below_conduction_band_eV": 1.14}], "formation_energy_with_fermi_level_at_valence_band_top_eV": {"+2": 1.66, "+1": 1.76, "0": 2.05, "-1": 3.84, "-2": 5.23}, "formation_energy_with_fermi_level_in_mid_gap_eV": 2.05, "growth_for_these_energies": {"favours_the_defect": "most", "chemical_potentials_from_elements_at_0_K_eV": {"Ni": -0.86}, "in_equilibrium_with": ["the phases into which the crystal would decompose, in its place", "elemental Sb", "solid AlSb from the Materials Project", "solid Ni₃Al₄ from the Materials Project"]}, "unpaired_electrons": {"+2": 2, "+1": 1, "0": 0}, "capture_of_a_carrier": {"check_of_the_relaxation_energy": {"method": "r²SCAN+rVV10 in VASP, on its own structures, corrected for each cell's size", "in_the_first_supercell_at_one_k_point_eV": 0.67, "in_96_atoms_with_four_k_points_eV": 0.65}, "charge_before": 1, "captures": "electron", "zero_phonon_line_eV": 1.14, "relaxation_energy_eV": 0.67, "mean_phonon_energy_meV": null, "huang_rhys_factor": null, "classical_barrier_to_nonradiative_capture_eV": null, "emission_peak_if_radiative_eV": 0.47, "emission_width_at_300_K_eV": null}}, "bader_charges": {"method": "Bader's partition of r²SCAN+rVV10's density in our DFT code, on VASP's structures and spins, in units of e. They are usually much smaller than formal charges.", "by_the_cell's_charge": {"+2": {"guest": 0.23, "nearest_neighbours": [{"element": "Al", "count": 4, "mean_charge": 1.92, "in_the_perfect_crystal": 1.91}, {"element": "Sb", "count": 6, "mean_charge": -1.72, "in_the_perfect_crystal": -1.87}]}, "+1": {"guest": 0.09, "nearest_neighbours": [{"element": "Al", "count": 4, "mean_charge": 1.91, "in_the_perfect_crystal": 1.91}, {"element": "Sb", "count": 6, "mean_charge": -1.78, "in_the_perfect_crystal": -1.87}]}, "0": {"guest": -0.55, "nearest_neighbours": [{"element": "Al", "count": 3, "mean_charge": 1.91, "in_the_perfect_crystal": 1.91}, {"element": "Sb", "count": 2, "mean_charge": -1.69, "in_the_perfect_crystal": -1.87}, {"element": "As", "count": 1, "mean_charge": -1.89, "in_the_perfect_crystal": -2.03}]}}}, "second_code": {"method": "Our DFT code repeated the stable states in r²SCAN+rVV10 as single points on VASP's structures and spins, with its own PAW files and its own energies of the elements. It then searched each for a lower electronic state, with the spin free and the atoms held. The structures, the band edges, any change in a larger supercell and any hydrogen-like estimate are taken from the first calculation, so those aren't checked.", "levels_above_valence_band": {"(+2/+1)": {"VASP_eV": 0.1, "dft_eV": 0.1, "difference_as_percent_of_the_gap": -0.1}, "(+1/0)": {"VASP_eV": 0.29, "dft_eV": 0.32, "difference_as_percent_of_the_gap": 2.2}}, "formation_energy_from_the_elements_in_mid_gap": {"VASP_eV": 1.16, "dft_eV": 1.19, "difference_as_percent": 3.0}, "search_by_charge": {"+2": "It found no state more than 0.05 eV lower.", "+1": "It found no state more than 0.05 eV lower.", "0": "It found no state more than 0.05 eV lower."}}, "g0w0": {"method": "Our DFT code ran G₀W₀ from r²SCAN, without spin–orbit coupling, on the host's own cell, with a k-mesh of 4×4×4, and on the defect's closed shells, with the supercell's 48 sites and one k-point. A closed shell's quasiparticle gives the level with the atoms held, and our own code corrects that for the cell's size, taking its charge as a point. VASP's energy of the relaxation that follows is added where an electron leaves, and subtracted where one arrives. A level that takes several electrons at once is the mean of its steps. These levels weren't converged in the cell's size or checked against measurements, and a d or f level can depend strongly on the functional from which G₀W₀ starts.", "host's_gap_eV": 1.66, "levels": {"(+1/0)": {"r²SCAN+rVV10's_level_as_percent_of_HSE06's_gap": 20, "G₀W₀'s_level_above_its_valence_band_eV": 0.43, "as_percent_of_its_gap": 26, "steps": [{"from_charge": 0, "to_charge": 1, "G₀W₀'s_level_with_the_atoms_held_eV": 0.19, "change_in_a_larger_supercell_eV": 0.02}]}}}}, "HSE06": {"method": {"name": "HSE06 supercell at one k-point, with the atoms relaxed from where r²SCAN+rVV10 left them after a search in PBEsol, and corrected for its size, with r²SCAN+rVV10's changes of energy in a larger supercell of 96 atoms at four k-points", "program": "Our DFT code, after the semilocal runs in VASP 6.6.1, with our own scripts for the search, the relaxations and the size correction", "known_error": "As it's run here, against 9 measured levels of interstitials (all in Si or Ge), this method was 0.13 eV off on average, or 12% of the gap (28% at worst), where guessing mid-gap is 26% off. Any that it didn't find in the gap (2) count as at its edge. That missed our pass mark, since it lacked over a fifth of the levels. It gave no value for 1 more. The tests of the method as it's run here weren't blind: the calculation, and our rules for which values count, were refined after results on those cases had been seen, though nothing was fitted to them."}, "values": {"host_band_gap_eV": 1.42, "stable_charges": [1, 0], "transition_levels": [{"charges": "+1/0", "above_valence_band_eV": 0.75, "below_conduction_band_eV": 0.68}], "capture_of_a_carrier": {"check_of_the_relaxation_energy": {"method": "r²SCAN+rVV10 in VASP, on its own structures, corrected for each cell's size", "in_96_atoms_with_four_k_points_eV": 0.12, "note": "If the defect's level is nearly degenerate, those four can hide a real Jahn–Teller distortion, and that cell's value may itself be too low."}, "doubt": "In r²SCAN+rVV10 a larger supercell with four k-points makes the relaxation energy 45% lower. If the defect's level is nearly degenerate, those four can hide a real Jahn–Teller distortion, and that cell's value may itself be too low. Neither cell's value is known to be right. This capture's own is the first cell's, so it and the distance, Huang–Rhys factor, barrier and emission that go with it can't be trusted. The zero-phonon line doesn't depend on it.", "charge_before": 0, "captures": "hole", "zero_phonon_line_eV": 0.75, "relaxation_energy_eV": 0.5, "mean_phonon_energy_meV": null, "huang_rhys_factor": null, "classical_barrier_to_nonradiative_capture_eV": null, "emission_peak_if_radiative_eV": null, "emission_width_at_300_K_eV": null}}}, "DD-RSH-CAM": {"method": {"name": "DD-RSH-CAM supercell at one k-point, with the atoms relaxed from where r²SCAN+rVV10 left them after a search in PBEsol, and also from where the other hybrid did, and corrected for its size, with r²SCAN+rVV10's changes of energy in a larger supercell of 96 atoms at four k-points", "program": "Our DFT code, after the semilocal runs in VASP 6.6.1, with our own scripts for the search, the relaxations and the size correction", "known_error": "As it's run here, against 9 measured levels of interstitials (all in Si or Ge), this method was 0.23 eV off on average, or 20% of the gap (54% at worst), and mostly too high, where guessing mid-gap is 26% off. Any that it didn't find in the gap (2) count as at its edge. That missed our pass mark, since it lacked over a fifth of the levels. It gave no value for 1 more. The tests of the method as it's run here weren't blind: the calculation, and our rules for which values count, were refined after results on those cases had been seen, though nothing was fitted to them."}, "values": {"host_band_gap_eV": 1.47, "stable_charges": [2, 1, 0], "further_charges_may_be_stable": true, "transition_levels": [{"charges": "+2/+1", "above_valence_band_eV": 0.43, "below_conduction_band_eV": 1.04}, {"charges": "+1/0", "above_valence_band_eV": null, "below_conduction_band_eV": null}], "capture_of_a_carrier": {"check_of_the_relaxation_energy": {"method": "r²SCAN+rVV10 in VASP, on its own structures, corrected for each cell's size", "in_the_first_supercell_at_one_k_point_eV": 0.08, "in_96_atoms_with_four_k_points_eV": 0.09}, "charge_before": 2, "captures": "electron", "zero_phonon_line_eV": 1.04, "relaxation_energy_eV": 0.09, "mean_phonon_energy_meV": null, "huang_rhys_factor": null, "classical_barrier_to_nonradiative_capture_eV": null, "emission_peak_if_radiative_eV": 0.95, "emission_width_at_300_K_eV": 0.16}}}}, "formation_energy_from_the_elements_in_mid_gap": {"about": "The guest comes from its element at 0 K, and any atom that it replaces returns to its own, so no compound limits their chemical potentials. The Fermi level is in the middle of HSE06's gap, and each method has its own lowest charge there. The elements have r²SCAN's structures and magnetic orders in each method, but for weak moments and moves worth under 0.05 eV, and any change that r²SCAN found in a larger supercell is added in each. Unless it's noted otherwise, the r²SCAN and rev-vdW-DF2 values are VASP's, shifted by our DFT code's difference from it on single points in r²SCAN. The HSE06 value comes from the same code and supercells as its levels, with no dispersion forces. The rev-vdW-DF2 value comes from single points in VASP on r²SCAN's structures and spins, at each charge within 0.5 eV of the lowest in r²SCAN. HSE06's and rev-vdW-DF2's formation energies haven't been checked against measurements. The charge in mid-gap is 0 in r²SCAN+rVV10, +1 in HSE06, 0 in rev-vdW-DF2. HSE06's value rests on elemental Ni, and a hybrid is poorly suited to a magnetic metal.", "r²SCAN+rVV10": {"program": "VASP, shifted towards our DFT code", "charge": 0, "energy_eV": 1.19}, "HSE06": {"program": "our DFT code", "charge": 1, "energy_eV": 0.85, "by_charge_with_fermi_level_at_valence_band_top_eV": {"+1": 0.14, "0": 0.88}}, "rev-vdW-DF2": {"program": "VASP, shifted towards our DFT code", "charge": 0, "energy_eV": 1.07}, "agreement": {"on_the_sign": "they agree", "spread_eV": 0.34, "spread_as_percent_of_the_mean_size": 33}}, "explaining_quantities": {"about": "These are for the first supercell, and the charges that came out stable, except those whose energy is only an estimate. Each functional relaxes from the last one's structure, and stops once it's predicted to gain under 8 meV more (16 in r²SCAN, after its first step), so distances may be a few hundredths of an Å off its own minimum, or still the last one's. One k-point can split bonds that should be equal, by as much as 6% for a soft centre in a narrow gap, and so a splitting of that size doesn't show a real distortion. A guest's move off its site may be false too. Orbitals are Kohn–Sham ones at the supercell's one k-point, which misses the band edges, and count from that functional's own valence-band top with no correction for the cell's charge, so they aren't transition levels. The nearest atoms needn't all be bonded.", "host_band_edges_on_r²SCAN+rVV10's_structure_with_the_mean_potentials_aligned": {"r²SCAN+rVV10": {"valence_band_top_eV": 0.0, "conduction_band_bottom_eV": 1.13}, "HSE06": {"valence_band_top_eV": -0.26, "conduction_band_bottom_eV": 1.17}}, "host_static_permittivity_in_r²SCAN_principal_values": [11.3, 11.3, 11.3], "r²SCAN+rVV10": {"moments_and_shares": "within VASP's atomic spheres", "by_charge": {"+2": {"no_atom_moved_in_this_functional": true, "nearest_atoms_Å": {"Al": [2.76, 2.78, 2.79, 2.8], "Sb": [2.95, 2.96, 2.98, 2.98, 2.99, 3.0]}, "largest_move_of_a_host_atom_Å": 0.09, "the_cell's_moment_μB": 2, "moment_on_the_guest_μB": 1.09, "highest_filled_orbital": {"eV": -0.53, "percent_on_the_guest": 4}, "lowest_empty_orbital": {"eV": 0.12, "percent_on_the_guest": 71}}, "+1": {"no_atom_moved_in_this_functional": true, "nearest_atoms_Å": {"Al": [2.71, 2.74, 2.74, 2.74], "Sb": [2.95, 2.96, 2.97, 2.99, 3.04, 3.06]}, "largest_move_of_a_host_atom_Å": 0.06, "the_cell's_moment_μB": 1, "moment_on_the_guest_μB": 0.75, "highest_filled_orbital": {"eV": 0.17, "percent_on_the_guest": 75}, "lowest_empty_orbital": {"eV": 0.67, "percent_on_the_guest": 82}}, "0": {"no_atom_moved_in_this_functional": true, "nearest_atoms_Å": {"As": [2.44], "Al": [2.45, 2.47, 2.52], "Sb": [2.57, 2.58]}, "largest_move_of_a_host_atom_Å": 0.1, "the_cell's_moment_μB": 0, "highest_filled_orbital": {"eV": -0.01, "percent_on_the_guest": 67}, "lowest_empty_orbital": {"eV": 1.54, "percent_on_the_guest": 18}}}}, "HSE06": {"moments_and_shares": "Hirshfeld's and Voronoi's, in our DFT code", "by_charge": {"+1": {"nearest_atoms_Å": {"Al": [2.73, 2.75, 2.75, 2.76], "Sb": [2.97, 2.99, 2.99, 3.01, 3.05, 3.07]}, "largest_move_of_a_host_atom_Å": 0.06, "the_cell's_moment_μB": 1, "moment_on_the_guest_μB": 0.9, "highest_filled_orbital": {"eV": -0.35, "percent_on_the_guest": 22}, "lowest_empty_orbital": {"eV": 1.53, "percent_on_the_guest": 16}}, "0": {"nearest_atoms_Å": {"As": [2.44], "Al": [2.45, 2.47, 2.52], "Sb": [2.58, 2.59]}, "largest_move_of_a_host_atom_Å": 0.09, "the_cell's_moment_μB": 0, "highest_filled_orbital": {"eV": -0.17, "percent_on_the_guest": 30}, "lowest_empty_orbital": {"eV": 1.9, "percent_on_the_guest": 6}}}}, "DD-RSH-CAM": {"moments_and_shares": "Hirshfeld's and Voronoi's, in our DFT code", "by_charge": {"+2": {"nearest_atoms_Å": {"Al": [2.81, 2.82, 2.83, 2.84], "Sb": [2.98, 2.99, 3.01, 3.01, 3.02, 3.02]}, "largest_move_of_a_host_atom_Å": 0.13, "the_cell's_moment_μB": 2, "moment_on_the_guest_μB": 1.77, "highest_filled_orbital": {"eV": -0.61, "percent_on_the_guest": 0}, "lowest_empty_orbital": {"eV": 1.17, "percent_on_the_guest": 20}}, "+1": {"nearest_atoms_Å": {"Al": [2.74, 2.76, 2.77, 2.77], "Sb": [2.99, 3.0, 3.01, 3.02, 3.05, 3.07]}, "largest_move_of_a_host_atom_Å": 0.07, "the_cell's_moment_μB": 1, "moment_on_the_guest_μB": 0.99, "highest_filled_orbital": {"eV": -0.48, "percent_on_the_guest": 8}, "lowest_empty_orbital": {"eV": 1.63, "percent_on_the_guest": 14}}}}}, "structure": {"host": {"relaxed_in": "r²SCAN+rVV10", "relaxed_by": "our DFT code", "cell": {"a": 6.035}, "sites": [["Al", "4e", 0.2401, 0.2401, 0.2401], ["Sb", "3c", 0, 0.5, 0.5], ["As", "1a", 0, 0, 0]], "starting_structure": "an ordered model of a disordered alloy, made by putting other elements into a structure from the Materials Project or the Crystallography Open Database and relaxing it with the learned potential PET-OMat"}, "defect_in_r²SCAN+rVV10": {"supercell_vectors_Å": [[-6.035, -6.035, 6.035], [-6.035, 6.035, 6.035], [-6.035, 0.0, -12.07]], "the_16_nearest_atoms_from_the_guest_by_charge_Å": {"+2": [["Al", 1.59, 1.6, -1.58], ["Al", -1.6, 1.6, 1.61], ["Al", -1.64, -1.6, -1.59], ["Al", 1.63, -1.6, 1.62], ["Sb", -0.01, -2.95, 0.01], ["Sb", -0.03, 0.0, -2.96], ["Sb", 2.98, 0.0, 0.01], ["Sb", 0.01, 0.0, 2.98], ["Sb", -0.01, 2.99, 0.01], ["Sb", -3.0, 0.0, 0.02], ["Al", 1.57, -1.56, -4.44], ["Al", 1.57, -4.44, -1.56], ["Al", -1.59, -4.44, 1.59], ["Al", -1.61, 1.61, -4.43], ["Al", 4.46, -1.57, -1.58], ["Al", 4.44, 1.62, 1.59]], "+1": [["Al", 1.59, 1.56, -1.55], ["Al", -1.6, 1.57, 1.57], ["Al", -1.63, -1.56, -1.55], ["Al", 1.61, -1.56, 1.57], ["Sb", -0.02, 0.0, -2.95], ["Sb", -0.01, -2.96, 0.01], ["Sb", 0.01, 0.0, 2.97], ["Sb", -0.01, 2.99, 0.01], ["Sb", 3.04, 0.0, 0.0], ["Sb", -3.06, 0.0, 0.02], ["Al", 1.57, -1.57, -4.43], ["Al", 1.57, -4.44, -1.57], ["Al", -1.61, 1.59, -4.43], ["Al", -1.59, -1.56, 4.45], ["Al", -1.59, -4.44, 1.59], ["Al", 1.59, 1.59, 4.45]], "0": [["As", 2.17, -0.77, -0.79], ["Al", 0.68, -2.27, 0.62], ["Al", 0.68, 0.64, -2.28], ["Al", -2.38, 0.6, 0.59], ["Sb", -0.85, -0.81, 2.29], ["Sb", -0.84, 2.3, -0.83], ["Al", 3.62, 0.67, 0.65], ["Sb", 2.14, 2.23, 2.21], ["Al", 0.71, 0.68, 3.82], ["Al", 0.72, 3.83, 0.66], ["Al", -2.43, -2.23, -2.25], ["Sb", -0.87, -3.84, -0.83], ["Sb", -0.87, -0.82, -3.85], ["As", -3.9, -0.8, -0.81], ["Al", 3.56, -2.26, -2.28], ["Sb", 2.14, -3.8, 2.2]]}}}, "notes": {"on all the methods": ["Charges from +4 to −2 were calculated, in a supercell of 48 atoms whose images lie 10.5 Å apart. There, at one mean-value k-point, away from Γ, VASP relaxed 182 defect structures with PBEsol, and then, with r²SCAN+rVV10, the best at each charge that the defect held. A relaxation stops, often at its first step in the second functional, once it is predicted to gain under 4 meV more in the first or 8 meV in the second (16 after its first step), and that gain is counted. One that runs out of steps may have up to 50 meV left. The size correction (after Kumagai and Oba) uses a static permittivity of 11.3. Of the structures in PBEsol, 120 began from random places, at charges of +2, +1, 0, −1 and −2. An earlier best structure at each such charge was also relaxed further in PBEsol, towards a tolerance of 0.2 meV. Where PBEsol left other forms near the best there, the lowest few were relaxed in r²SCAN+rVV10 too. Last, ten in PBEsol began from the best structure of a nearby charge. That stage found no clearly lower state that is counted.", "Only its likeliest places and some random ones were calculated, so a lower one may have been missed.", "A guest that takes a host atom's site, and leaves that atom between the others, can count as this defect too, but the search often misses such forms. The values aren't compared with those of the two as separate defects, which may cost less.", "Only the nearest neighbours are listed, so longer bonds may be left out.", "Every value leaves out spin–orbit coupling, which in r²SCAN+rVV10 narrows the host's gap by 0.18 eV (16%).", "The host was relaxed with its symmetry kept. On a coarser k-mesh that both codes took, VASP's gap with the supercell's PAW files differs from our DFT code's in HSE06 by +0.018 eV (+1.3%), and in DD-RSH-CAM by +0.088 eV (+6.0%). The conduction-band bottom is set by our DFT code's gap, so depths below it from VASP's cells would change by as much against VASP's own.", "DD-RSH-CAM's share of exact exchange comes from the electronic permittivity in r²SCAN, and wasn't made self-consistent. Fitted to the screening in the random-phase approximation on r²SCAN's bands, its inverse range is 1.16 Å⁻¹.", "The search can still miss a lower structure. In 91 settled defects of a random sample, twelve further random starting structures at each charge that they held lowered the least energy at some Fermi level by over 0.1 eV in 11, in r²SCAN's first supercell. The median of those falls was 0.4 eV (17% of the gap), and the largest 1.9 eV. Counting unstable charges too, 27 of 424 states fell by over 0.1 eV. This record's search had one more round than was tested there, and how often that still misses a structure wasn't measured.", "To scale any error here, 0.1 eV is 7% of this crystal's gap in HSE06. The tests and other runs of ours that the methods' notes cite mostly used earlier builds of the programs."], "on r²SCAN+rVV10": ["Aligned by the mean electrostatic potential, HSE06's valence-band top lies 0.26 eV below r²SCAN+rVV10's, and its conduction-band bottom 0.04 eV above r²SCAN+rVV10's, whose gap is 1.13 eV with the supercell's settings. Unless it is said below, a deep level stays put while those edges move, so its depth changes by that edge's shift.", "With r²SCAN+rVV10, VASP also relaxed the states that are stable or nearly so in a larger supercell, of 96 atoms whose images lie 14.8 Å apart, and corrected them likewise. That changed their energies by −0.03 eV at +2, +0.01 eV at +1 and +0.03 eV at 0. In that cell they and the perfect crystal were last relaxed with four k-points in place of one, which by itself changed their energies by up to 0.01 eV. The results include those changes, while the structures and the relaxation that follows a capture are the first cell's. Any other charge takes the change of the nearest one that was repeated. Counting from the valence-band top, the first cell alone gave (+2/+1) at 0.06 eV; (+1/0) at 0.27 eV.", "No negative state was found to be stable in the gap (though the crossing (0/−2) lies only 0.16 eV inside the conduction band).", "At a charge of +2, with two unpaired electrons and 70% of the atoms' spin on one Ni, it has 4 Al at 2.76 to 2.80 Å and 6 Sb at 2.95 to 3.00 Å. At a charge of +1, with one unpaired electron and 83% of the atoms' spin on one Ni, it has 4 Al at 2.71 to 2.74 Å and 6 Sb at 2.95 to 3.06 Å. At a charge of 0, it has 1 As at 2.44 Å, 3 Al at 2.45 to 2.52 Å and 2 Sb at 2.58 Å.", "At a charge of −2 it or the atoms near it can rearrange, but the best such structure that was found misses being stable by 0.33 eV where it comes nearest: it has 4 Al at 2.32 to 2.40 Å, 1 As at 2.52 Å and 2 Sb at 2.65 Å, and one Al atom has moved 1.3 Å towards it.", "These energies put the crystal 26 meV per atom above its competing phases of other formulas, which is within the functional's error, so it is taken as level with them, which narrows the chemical potentials' range or fixes them. From its element at 0 K, whatever else that would form, it costs 0.86 eV less.", "At a charge of +1 the defect can capture an electron from the conduction-band bottom, which frees 1.14 eV. The atoms then rearrange, by 24.7 amu^½ Å in mass-weighted distance, and give 0.67 eV to phonons, so the emission peaks at 0.47 eV. Of that relaxation, 0.02 eV is the correction for the cell's size, mostly for the ions' polarisation beyond it. The motion and its forces are only those within the cell. An atom moves by 1.5 Å or more, even to the nearest copy of the final structure. Any error in HSE06's gap passes into these energies. So this capture's relaxation probably includes a step from one well to another, which one pair of parabolas doesn't describe, and no phonon energy, Huang–Rhys factor, barrier or width is given. The two charges' structures weren't found in matching places and orientations, and copies that are alike in the crystal can differ in energy in this supercell at its one k-point. So the final state was relaxed again from its copy nearest the initial structure, and ended 0.06 eV higher. The relaxation above is to the state as first found, and is unsure by at least that difference, which is 9% of it. This isn't the light of a transition within Ni's own d or f shells, which wasn't calculated. In our tests of an earlier version of this method in GaN, emission peaks were 0.15 to 0.9 eV too low, or 4 to 26% of its gap.", "Where Ni has a partly filled d or f shell, its levels are less sure, since r²SCAN misplaces such a shell. That near the valence-band top, and at so high a charge, (+2/+1) may not lie in the gap at all, given the error of the correction for the cell's size.", "These numbers aren't settled, and are only for information. With the Fermi level at the valence-band top, the formation energy came out at 3.91 eV at a charge of +4.", "The level (+2/+1) lies inside r²SCAN's own valence band, and would leave the gap if it moved with that edge to HSE06's. The charge +1 is stable by only 0.09 eV, which is within this method's error, so it may not be stable at all.", "The chemical potentials rest on energies at 0 K in r²SCAN+rVV10, by our DFT code, of the elements, the host and any competing phases, each relaxed within its symmetry and searched for lower magnetic states in small cells. Those phases were picked from lists of known and predicted crystals by earlier calculations and learned potentials' estimates, so one may have been missed. Unmeasured cells that seem to be only the host with a little of the guest weren't counted."], "on HSE06": ["Our DFT code then relaxed the perfect cell and six of the defect's structures in HSE06, on the same lattice but without dispersion forces. The perfect cell's atoms moved by up to 0.01 Å, which gained 0.00 eV, and the defect's structures were given the same moves beforehand. The valence-band top and the gap of 1.42 eV are HSE06's by our DFT code for the crystal's own cell, whose atoms were relaxed likewise, but on a k-mesh and with its symmetry kept. That hardly changed the gap.", "At each structure's end our DFT code searched for a lower electronic state, with the net spin free. The atoms were held in that search, so it can miss a state that is lower only once they have moved. At a charge of +4 it found a state 0.45 eV lower, with a net moment of 0.0 μB, which isn't counted, since a carrier is in a band or a wide orbital there, which gains too much by exchange with itself in so small a cell.", "With r²SCAN+rVV10, VASP also relaxed the states that are stable or nearly so in a larger supercell, of 96 atoms whose images lie 14.8 Å apart, and corrected them likewise. That changed their energies by −0.03 eV at +2, +0.01 eV at +1 and +0.03 eV at 0. In that cell they and the perfect crystal were last relaxed with four k-points in place of one, which by itself changed their energies by up to 0.01 eV. HSE06 wasn't run in that cell, and its energies at those charges are given the same changes. Any other charge takes the change of the nearest one that was repeated.", "As the Fermi level rises through the gap, the defect's charge goes from +1 to 0. (+1/0) lies 0.75 eV above the valence-band top and 0.68 eV below the conduction-band bottom. No negative state was found to be stable in the gap (though the crossing (0/−2) lies only 0.24 eV inside the conduction band).", "Counting from the valence-band top, the study from r²SCAN+rVV10's energies, in the same gap, has (+2/+1) at 0.10 eV; (+1/0) at 0.29 eV.", "At a charge of +1, with one unpaired electron and 90% of the atoms' spin on one Ni, it has 4 Al at 2.75 Å and 6 Sb at 2.97 to 3.07 Å. At a charge of 0, it has 1 As at 2.44 Å, 3 Al at 2.45 to 2.52 Å and 2 Sb at 2.58 Å.", "At a charge of −2 it can rearrange, but the best such structure that was found misses being stable by 0.47 eV where it comes nearest: it has 4 Al at 2.33 to 2.40 Å, 1 As at 2.52 Å and 2 Sb at 2.65 Å, and one Al atom has moved 1.3 Å towards it.", "The defect's own relaxation in HSE06 gained 0.02 eV at +4, 0.03 eV at +2, 0.03 eV at +1, 0.01 eV at 0, 0.01 eV at −1 and 0.01 eV at −2.", "At a charge of 0 the defect can capture a hole from the valence-band top, which frees 0.75 eV. The atoms then rearrange, by 24.8 amu^½ Å in mass-weighted distance, and give 0.50 eV to phonons. Of that relaxation, 0.03 eV is the correction for the cell's size, mostly for the ions' polarisation beyond it. The motion and its forces are only those within the cell. An atom moves by 1.5 Å or more, even to the nearest copy of the final structure. Any error in HSE06's gap passes into these energies. One pair of parabolas doesn't describe so long a move, so the phonons' energy, the Huang–Rhys factor and the barrier can't be trusted. This isn't the light of a transition within Ni's own d or f shells, which wasn't calculated. This hybrid's light, as it's calculated here, wasn't checked against measurement. In r²SCAN+rVV10 a larger supercell with four k-points makes the relaxation energy 45% lower. If the defect's level is nearly degenerate, those four can hide a real Jahn–Teller distortion, and that cell's value may itself be too low. Neither cell's value is known to be right. This capture's own is the first cell's, so it and the distance, Huang–Rhys factor, barrier and emission that go with it can't be trusted. The zero-phonon line doesn't depend on it.", "Where Ni has a partly filled d or f shell, its levels are less sure, since its starting structures and spins come from semilocal functionals, and a hybrid too can misplace such a shell."], "on DD-RSH-CAM": ["Our DFT code then relaxed the perfect cell and seven of the defect's structures in DD-RSH-CAM, on the same lattice but without dispersion forces. The perfect cell's atoms hardly moved. The valence-band top and the gap of 1.47 eV are DD-RSH-CAM's by our DFT code for the crystal's own cell, whose atoms were relaxed likewise, but on a k-mesh and with its symmetry kept. That hardly changed the gap. DD-RSH-CAM's share of exact exchange falls from 100% at short range to 10% at long range, which is the inverse of the crystal's electronic permittivity, and is half way between at 0.4 Å.", "At each structure's end our DFT code searched for a lower electronic state, with the net spin free. The atoms were held in that search, so it can miss a state that is lower only once they have moved. At a charge of 0 the state that counts is that search's, with opposed moments and no net spin, and lies 0.51 eV below the state with no net spin from which the search began, which is part of its gain on relaxing.", "At a charge of 0 the defect was also relaxed from the structure and spin that it has in HSE06, which gave no clearly lower state that it holds tightly.", "With r²SCAN+rVV10, VASP also relaxed the states that are stable or nearly so in a larger supercell, of 96 atoms whose images lie 14.8 Å apart, and corrected them likewise. That changed their energies by −0.03 eV at +2, +0.01 eV at +1 and +0.03 eV at 0. In that cell they and the perfect crystal were last relaxed with four k-points in place of one, which by itself changed their energies by up to 0.01 eV. DD-RSH-CAM wasn't run in that cell, and its energies at those charges are given the same changes. Any other charge takes the change of the nearest one that was repeated.", "As the Fermi level rises through the gap, the defect's charge goes from +2 to +1, then 0. (+2/+1) lies 0.43 eV above the valence-band top and 1.04 eV below the conduction-band bottom. (+1/0) isn't settled: at a charge of 0, a further electron may well be held like the one before it, but this method can't show by how much. It isn't known whether the defect can turn negative.", "Counting from the valence-band top, the study from r²SCAN+rVV10's energies, in HSE06's gap of 1.4 eV, has (+2/+1) at 0.10 eV; (+1/0) at 0.29 eV. That puts (+2/+1) 1.32 eV and (+1/0) 1.14 eV below HSE06's conduction-band bottom.", "At a charge of +2, with two unpaired electrons and 88% of the atoms' spin on one Ni, it has 4 Al at 2.81 to 2.84 Å and 6 Sb at 2.98 to 3.02 Å. At a charge of +1, with one unpaired electron and 97% of the atoms' spin on one Ni, it has 4 Al at 2.76 Å and 6 Sb at 2.99 to 3.07 Å.", "At a charge of 0 it can rearrange, but the best such structure that was found misses being stable by 0.46 eV where it comes nearest: it has 1 As at 2.51 Å, 3 Al at 2.52 to 2.59 Å and 2 Sb at 2.65 Å.", "In DD-RSH-CAM some of the charge is in a band at a charge of +4, so that state is left out.", "The defect's own relaxation in DD-RSH-CAM gained 0.08 eV at +2, 0.05 eV at +1, 0.52 eV at 0, 0.15 eV at −1 and 0.01 eV at −2.", "At a charge of +2 the defect can capture an electron from the conduction-band bottom, which frees 1.04 eV. The atoms then move, by 1.5 amu^½ Å in mass-weighted distance, and give 0.09 eV to phonons, so the emission peaks at 0.95 eV. Of that relaxation, 0.02 eV is the correction for the cell's size, mostly for the ions' polarisation beyond it. The motion and its forces are only those within the cell. They relax too little within the cell for the phonons' energy to be told from noise, but by a classical estimate the band is 0.16 eV wide at half its height at 300 K. As it came, that energy is 35 meV, for a Huang–Rhys factor of 2.5, which is only for information. The two states' parabolas cross 2.6 eV up, which is the classical barrier to capture without light. Any error in DD-RSH-CAM's gap passes into these energies. This isn't the light of a transition within Ni's own d or f shells, which wasn't calculated. With so little relaxation the barrier can't be told from noise either. This hybrid's light, as it's calculated here, wasn't checked against measurement.", "Where Ni has a partly filled d or f shell, its levels are less sure, since its starting structures and spins come from semilocal functionals, and a hybrid too can misplace such a shell.", "These further numbers aren't settled. By DD-RSH-CAM's own states, at +4, +2, +1, 0, −1 and −2, (+1/0) lies 0.44 eV inside the conduction band. The energy of so spread an electron depends on the cell. At its one k-point, the perfect crystal's lowest empty level lies 0.55 eV above the conduction-band bottom, and the electron gains up to 0.17 eV by exchange with itself."]}, "run_times": ["HSE06 single point, with a search for lower states, in our DFT code, 2 runs (48 to 49 atoms): 250 to 495 s each on 8 vCPUs (Intel Xeon).", "HSE06 relaxation, with a search for lower states, in our DFT code, 7 runs (48 to 49 atoms): 195 to 1,863 s each on 8 vCPUs (AMD EPYC, Intel Xeon).", "HSE06 band edges of the host in our DFT code, 2 runs (8 atoms): 8 to 31 s each on 16 vCPUs (AMD EPYC, Intel Xeon).", "HSE06 relaxation of the host's own cell in our DFT code (8 atoms): 12 s on 8 vCPUs (Intel Xeon).", "DD-RSH-CAM single point, with a search for lower states, in our DFT code, 2 runs (48 to 49 atoms): 455 to 3,376 s each on 8 vCPUs (Intel Xeon).", "DD-RSH-CAM relaxation, with a search for lower states, in our DFT code, 8 runs (48 to 49 atoms): 156 to 3,496 s each on 8 vCPUs (AMD EPYC, Intel Xeon).", "DD-RSH-CAM band edges of the host in our DFT code, 2 runs (8 atoms): 14 to 15 s each on 16 vCPUs (AMD EPYC).", "DD-RSH-CAM relaxation of the host's own cell in our DFT code (8 atoms): 22 s on 8 vCPUs (Intel Xeon).", "HSE06 single point of a reference in our DFT code (1 atoms): 94 s on 8 vCPUs (AMD EPYC).", "r²SCAN+rVV10 single point, with a search for lower states, in our DFT code, 4 runs (48 to 49 atoms): 89 to 188 s each on 8 vCPUs (Intel Xeon).", "r²SCAN+rVV10 single point of a reference in our DFT code (1 atoms): 5 s on 8 vCPUs (AMD EPYC).", "G₀W₀ of the host in our DFT code (8 atoms): 42 s on 16 vCPUs (Intel Xeon).", "G₀W₀ of a doped supercell in our DFT code (49 atoms): 50 s on 16 vCPUs (AMD EPYC)."]}